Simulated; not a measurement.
{"series": "The residual resistivity of Pd2Si (Fe2P type) as it loses its order", "what_changes": "the long-range chemical order, and lastly the lattice", "about": "These values are gathered from the members' own records, and the series may have further members that aren't given here. A pair of members is compared in the methods that have both. The methods disagree on it if two put it in opposite orders, each by more than any stated margin, and it's otherwise too close to tell if one is within that margin. Signs are counted likewise. A percentage is null where the mean size is within the margin. Agreement between methods doesn't show that they're right.", "quantities": [{"quantity": "the residual resistivity, in µΩ·cm", "methods_and_checks": [{"for": ["an order of 0.90", "an order of 0.76", "an order of 0.50"], "about": "The Kubo–Greenwood formula on plane-wave DFT in VASP, with our own extrapolation from an added scattering rate η to none, in three random supercells of about 200 sites, with their atoms at rest after relaxations by a learned potential and then PBEsol. The cells' scatter leaves a value unsure by several per cent or more, in all the methods alike, so close members' order is unsure. We didn't calculate whether a crystal would hold so much disorder. We compared about 680 of our results with about 3 defects for each 100 sites, in PBEsol, with the dilute limit by another method and program, which they needn't match exactly. In hosts with ample carriers, about 530 defects with no spin gave a median of 0.99 times that limit, with four fifths between 0.78 and 1.22 times, and all between 0.3 and 2.5. Another 70 weak scatterers, whose limit is under 5 µΩ·cm, gave 0.8 to 2.3 times, and 34 that were run with spin 0.2 to 1.9. In semimetals and other hosts with few carriers, 46 gave 0.1 to 3.3 times. That leaves out the cases that we call unresolved and ten whose guests lay in another place, and no larger amount was compared. The functionals share these errors, so their spread is no bound on them. This method narrowly passed its lab check on crystals. r²SCAN (or PBEsol, for three with moments) was off by a factor of 1.32 on average, where our limit for passing is 1.35, against the measured residual resistivities of 21 crystals with 2 to 26% of vacancies or solutes. It gave 0.6 to 1.3 times the measured value, but 3.5 times for one nitride whose perfect crystal is unstable. It put in the right order all ten pairs that differ only in amount, and whose measured values differ by over 20%. None had interstitials or exchanged atoms, and none was of NiAl, TiN, Ru, Mo, Rh or Ir."}, {"for": ["amorphous"], "about": "The Kubo–Greenwood formula on plane-wave DFT in VASP, with our own extrapolation from an added scattering rate η to none, in three glasses of about 140 atoms that a learned potential quenched, with their atoms at rest after relaxations by a learned potential and then PBEsol. The cells' scatter leaves a value unsure by several per cent or more, in all the methods alike, so close members' order is unsure. We haven't tested the size of the glass's cell, or the speed of its quench. This method missed its lab check on glasses. r²SCAN (or PBEsol, for one with moments) was off by a factor of 1.5 on average, where our limit for passing is 1.35, against the measured resistivities of 14 amorphous alloys of transition metals with Si, Al or N. It was too low for 12 of them, and sevenfold too low for the richest in Si. It also put two of Ti with Si in the wrong order, among three pairs that differ only in composition. All were of two elements, only one had N, and none had Cu, Ru, Rh, Ir, B, C, O or two transition metals."}], "members": [{"member": "an order of 0.90", "note": "In our other runs, in r²SCAN, this crystal distorted easily beside a defect, so part of the value may come from the host's own distortion. A cell changed its shape by 4%, which a film's surroundings might not allow.", "r²SCAN": 92.7, "PBEsol": 94.2, "LDA": 93.4}, {"member": "an order of 0.76", "note": "In our other runs, in r²SCAN, this crystal distorted easily beside a defect, so part of the value may come from the host's own distortion. In the relaxation up to 30% of a cell's atoms on sites moved by over 0.6 Å, so the lattice has partly rebuilt itself, and the name says only how it began. A cell changed its shape by 8%, which a film's surroundings might not allow. A relaxation stopped early, with forces of up to 0.14 eV/Å and pressures of up to 0.2 GPa.", "r²SCAN": 136.0, "PBEsol": 137.0, "LDA": 136.0}, {"member": "an order of 0.50", "note": "In our other runs, in r²SCAN, this crystal distorted easily beside a defect, so part of the value may come from the host's own distortion. In the relaxation up to 80% of a cell's atoms on sites moved by over 0.6 Å, so the lattice has partly rebuilt itself, and the name says only how it began. A cell changed its shape by 10%, which a film's surroundings might not allow.", "r²SCAN": 145.0, "PBEsol": 148.0, "LDA": 147.0}, {"member": "amorphous", "r²SCAN": 155.0, "PBEsol": 157.0, "LDA": 156.0}], "agreement": {"margin": 2.0, "all methods": {"on_each_member's_sign": {"agree": 4, "disagree": 0}, "on_each_pair's_order": {"agree": 6, "disagree": 0}}, "PBEsol against r²SCAN": {"on_each_member's_sign": {"agree": 4, "disagree": 0}, "on_each_pair's_order": {"agree": 6, "disagree": 0}, "mean_difference": 1.88, "mean_absolute_difference_as_percent_of_the_mean_size": 1.4, "mean_absolute_difference_in_changes_between_members_as_percent_of_their_mean_size": 3.3}, "LDA against r²SCAN": {"on_each_member's_sign": {"agree": 4, "disagree": 0}, "on_each_pair's_order": {"agree": 6, "disagree": 0}, "mean_difference": 0.925, "mean_absolute_difference_as_percent_of_the_mean_size": 0.7, "mean_absolute_difference_in_changes_between_members_as_percent_of_their_mean_size": 3.2}}}]}